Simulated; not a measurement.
{"reaction": "ZnH(NH2) → ZnH + NH2", "what": "Loss of NH2 from amidohydridozinc as a radical, in the gas", "ligands": {"NH2": "amido"}, "about": "Each species is calculated as one uncharged molecule in vacuum, in its lowest form found, whatever its form in a real solid, liquid or vapour. Molecules are chosen to fill series, and some have never been made.", "series": ["Loss of NH2 from MH(NH2) as a radical, in the gas", "Loss of X from ZnHX as a radical, in the gas", "Loss of NH2 from Zn(NH2)Z as a radical, in the gas"], "method": {"program": "The DFT code, in Gaussian basis sets, with all electrons and scalar relativity (X2C).", "structures": "Shapes, conformers and spins were searched with the learned potential OrbMol-v2. The lowest few of each spin were then relaxed in PBE0-D3(BJ), which also gave the harmonic vibrations. That used x2c-TZVPPall on C and H, and the energies' basis on other atoms.", "energies": "Single points on those structures, each with a search for lower electronic states, in x2c-TZVPPall (quadruple zeta from K on) with added diffuse functions, and with no counterpoise correction. Open shells are unrestricted, and so is a singlet where that lowers it. Each species has the spin that is lowest in ωB97M-V, which is the main method. ωB97M(2) is a double hybrid.", "CCSD(T)": "On restricted Hartree–Fock orbitals, in x2c-TZVPPall, plus MP2's change on going to x2c-QZVPPall with added diffuse functions. Hf to Hg instead have cc-pwCVTZ-PP and cc-pwCVQZ-PP, with core potentials. The valence is correlated, with any shells just under it, and the rest is frozen. It isn't extrapolated to a complete basis.", "thermal_terms": "An ideal gas at 1 bar, of rigid rotors with PBE0-D3(BJ)'s unscaled harmonic vibrations. The entropy of modes under about 100 cm⁻¹ is damped by Grimme's formula. Only one conformer counts, so entropies and free energies of floppy molecules are rough. All the methods share these terms, and the spin–orbit shift.", "charges_and_bond_orders": "Intrinsic charges and spin populations come from the DFT code's own form of intrinsic atomic orbitals, and bond orders are Wiberg–Mayer indices in similar orbitals.", "spin_orbit_coupling": "Only degenerate radicals' first-order lowering is counted, from their PBE0 orbitals, or for a free atom from the DFT code's built-in PBE atom."}, "check_against_measurements": "This reaction counts as unchecked, as the check had too few cases like it. On 36 measured main-group bond enthalpies (nearly all to H, halogens or alkyls, and none of them to Ga or In), ωB97M-V is off by a mean of 10 kJ/mol (3.1%), and passes the marks that were set beforehand.", "check_of_the_search": "Of 139 random reactions that were searched again, with 2.5 times the effort and other random starts, 0 of 263 species and 2 of 32 saddles came out over 4 kJ/mol lower. The largest fall in a barrier was 41 kJ/mol (13%). The reaction enthalpies moved by a mean of 0.1 kJ/mol (0.04%). That leaves out 1 whose repeat hadn't ended.", "products_less_reactants": {"enthalpy_at_298_K_kJ_per_mol": {"ωB97M-V": 358.1, "PBE0-D3(BJ)": 342.9, "r²SCAN-D4": 340.3, "ωB97M(2)": 364.3, "CCSD(T)": 368.4}, "agreement": "The 5 values agree on its sign. They span 28 kJ/mol, or 8% of ωB97M-V's.", "its_parts_kJ_per_mol": {"ωB97M-V electronic energy": 373.4, "spin–orbit shift": 0.0, "PBE0-D3(BJ) zero-point energy": -21.2, "heating to 298 K": 5.8}, "PBE0-D3(BJ)_entropy_at_298_K_J_per_mol_K": 138, "ωB97M-V_Gibbs_energy_at_1_bar_kJ_per_mol": {"298 K": 317, "500 K": 289, "700 K": 261}, "D3(BJ)_dispersion's_part_of_PBE0's_value_kJ_per_mol": 2.7}, "the_broken_bond_in_PBE0-D3(BJ)": {"ligand": "NH2", "distances_Å": {"Zn–N": 1.805}, "bond_order": 0.48, "relaxed_force_constant_N_per_m": 298, "ligand's_intrinsic_charge_e": -0.7, "ligand's_Bader_charge_e": -0.55, "electronic_energy_to_part_the_unrelaxed_fragments_kJ_per_mol": 364, "their_relaxation_afterwards_kJ_per_mol": {"the rest": -5, "the ligand": -2}}, "ceilings_on_the_rate": {"method": "A rough ceiling, as no path was searched: the equilibrium constant, times the rate at which the two products would rejoin if every collision of hard spheres 5 Å across did so, and at most kT/h. A barrier to rejoining, a change of spin or the need to line up makes the real rate lower, perhaps by powers of ten. It's the forward rate alone, in the high-pressure limit, so a small molecule at a reactor's pressure can be far slower, and a surface far faster. The rates aren't checked against measurements, and an error of 10 kJ/mol changes one 8-fold at 300 °C. The methods share their entropies, whose error can be tenfold too, and isn't in the spread.", "200 °C": {"log10_of_the_rate_per_s": {"ωB97M-V": -22.3, "PBE0-D3(BJ)": -20.6, "r²SCAN-D4": -20.3, "ωB97M(2)": -23.0, "CCSD(T)": -23.4}, "spread_across_methods_in_powers_of_ten": 3.1, "in_ωB97M-V": {"set_by": "the products' parting", "ΔH_kJ_per_mol": 358, "log10_of_the_prefactor_of_exp(−ΔH/RT)_per_s": 17.3}}, "300 °C": {"log10_of_the_rate_per_s": {"ωB97M-V": -15.4, "PBE0-D3(BJ)": -14.0, "r²SCAN-D4": -13.8, "ωB97M(2)": -16.0, "CCSD(T)": -16.4}, "spread_across_methods_in_powers_of_ten": 2.6, "in_ωB97M-V": {"set_by": "the products' parting", "ΔH_kJ_per_mol": 358, "log10_of_the_prefactor_of_exp(−ΔH/RT)_per_s": 17.2}}, "400 °C": {"log10_of_the_rate_per_s": {"ωB97M-V": -10.6, "PBE0-D3(BJ)": -9.4, "r²SCAN-D4": -9.2, "ωB97M(2)": -11.1, "CCSD(T)": -11.4}, "spread_across_methods_in_powers_of_ten": 2.2, "in_ωB97M-V": {"set_by": "the products' parting", "ΔH_kJ_per_mol": 357, "log10_of_the_prefactor_of_exp(−ΔH/RT)_per_s": 17.1}}}, "species": [{"species": "ZnH(NH2)", "name": "amidohydridozinc", "formula": "H3NZn", "spin": "singlet", "starts_relaxed": {"by the learned potential": 24, "by DFT, until clearly higher": 3}, "in_PBE0-D3(BJ)": {"bonds_to_the_centre": [{"ligand": "H", "count": 1, "distances_Å": {"Zn–H": 1.504}, "bond_order": 0.63, "relaxed_force_constant_N_per_m": 237, "ligand's_intrinsic_charge_e": -0.47}, {"ligand": "NH2", "count": 1, "distances_Å": {"Zn–N": 1.805}, "bond_order": 0.48, "relaxed_force_constant_N_per_m": 298, "ligand's_intrinsic_charge_e": -0.7}], "angles_degrees": {"H–Zn–N": [176]}, "centre's_charge_e": {"intrinsic": 1.17, "Bader": 0.88}, "dipole_moment_D": 0.82, "highest_filled_level_eV": -6.85, "orbital_gap_eV": 6.47, "zero_point_energy_kJ_per_mol": 81.0, "entropy_at_298_K_J_per_mol_K": 260, "strongest_harmonic_infrared_bands_[cm⁻¹,km/mol]": [[325, 147], [466, 45], [504, 46], [731, 54], [2018, 108]], "atoms_Å": "Zn 0.000 0.000 0.000; H -0.321 0.316 -1.435; N 0.294 -0.316 1.753; H 0.136 -1.237 2.132; H 1.101 0.083 2.208"}}, {"species": "ZnH", "name": "zinc monohydride", "formula": "HZn", "spin": "doublet", "⟨S²⟩_in_ωB97M-V": 0.756, "starts_relaxed": {"by the learned potential": 8, "by DFT, until clearly higher": 1}, "in_PBE0-D3(BJ)": {"bonds_to_the_centre": [{"ligand": "H", "count": 1, "distances_Å": {"Zn–H": 1.599}, "bond_order": 0.59, "relaxed_force_constant_N_per_m": 145, "ligand's_intrinsic_charge_e": -0.54}], "centre's_charge_e": {"intrinsic": 0.54, "Bader": 0.32}, "centre's_intrinsic_spin_population": 0.54, "dipole_moment_D": 0.49, "highest_filled_level_eV": -5.47, "orbital_gap_eV": 3.16, "zero_point_energy_kJ_per_mol": 9.4, "entropy_at_298_K_J_per_mol_K": 204, "strongest_harmonic_infrared_bands_[cm⁻¹,km/mol]": [[1575, 178]], "atoms_Å": "Zn 0.000 0.000 0.000; H -1.233 0.413 0.929"}}, {"species": "NH2", "name": "aminyl radical", "formula": "H2N", "smiles": "[NH2]", "spin": "doublet", "⟨S²⟩_in_ωB97M-V": 0.753}], "run_times": ["search over shapes, conformers and spins, with the learned potential OrbMol-v2, 3 runs (2 to 5 atoms): 13 to 34 s each on 4 vCPUs (AMD EPYC).", "PBE0-D3(BJ) relaxations and vibrations, in the DFT code, 3 runs (2 to 5 atoms): 11 to 99 s each on 4 vCPUs (AMD EPYC).", "single points in four functionals, with PBE0's charges and bond orders, in the DFT code, 3 runs (2 to 5 atoms): 13 to 47 s each on 4 vCPUs (AMD EPYC).", "CCSD(T) in a triple-zeta basis, and MP2 in a quadruple-zeta one, in the DFT code, 3 runs (2 to 5 atoms): 6 to 15 s each on 4 vCPUs (AMD EPYC).", "PBE0-D3(BJ) single points of the two unrelaxed fragments, in the DFT code (2 atoms): 5 s on 4 vCPUs (AMD EPYC)."]}